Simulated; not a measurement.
{"formula": "BaHg2TcF8", "space_group": "P-1", "property": "orbital make-up of the electronic states", "method": {"name": "r²SCAN, with Löwdin's projections of the states", "program": "our DFT code", "known_error": "In our tests on 61 crystals, our DFT code and VASP agreed within 0.05 eV on a centre and 1 point on a share nine times in ten, but another choice of orbitals often changes a share by 10 to 60% of itself, and typically moves a centre by 0.1 eV, or by 0.3 for an early metal's d and 0.7 for a metal's p."}, "notes": ["Our DFT code projects the states on free atoms' orbitals, made orthogonal by Löwdin's method, and our own script averages over energy, so counts and shares are approximate.", "A shell's centre is the mean energy of the middle 80% of its filled states, over all its element's atoms, and its marks are the means around their 10% and 90% points. Its count includes its share of the bonds, so a formally empty shell has one too.", "What a shell has below the lowest energy that is counted, as in the 2s bands of N, O and F, is left out, so its count can be short.", "Energies are from the valence-band top, and states are counted down to −12 eV, or −17 for Ba 5p and Hg 5d. A shell may have gaps between its marks, so its centre is a mean and needn't be a level. Weight in a distant band can pull a mark far out, and the centre too.", "The shares of the highest filled and the lowest empty state are means over any states that are degenerate with them. Those within 0.3 eV can differ, since a flatter band nearby can outweigh that state.", "The rest of the states lies in shells that aren't named, such as most elements' outer s, or in no orbital, as between the atoms. Most metals' empty p shells aren't projected on, so their neighbours' counts and shares take in part of that weight.", "The empty d shell of Ba is projected on for the shares, and not for the counts.", "The d shell of Ba is wide enough to take in part of the neighbours' states, so its weight in the filled states can be too high.", "These states are calculated without spin–orbit coupling, which would split Ba 5p and Hg 5d.", "The remaining notes are on the crystal's structure and ground state.", "r²SCAN can choose the wrong magnetic order, or give one to a crystal that really has none."], "caution": "The crystal's structure or ground state is in some doubt; see the notes after the results.", "values": {"filled_shells": {"Ba 5p": {"electrons_per_atom": 6.0, "centre_eV": -11.15, "lower_mark_eV": -11.3, "upper_mark_eV": -10.4}, "Hg 5d": {"electrons_per_atom": 9.9, "centre_eV": -5.59, "lower_mark_eV": -6.9, "upper_mark_eV": -3.8}, "Tc 4d": {"electrons_per_atom": 4.5, "centre_eV": -3.34, "lower_mark_eV": -6.4, "upper_mark_eV": -0.1}, "F 2p": {"electrons_per_atom": 5.7, "centre_eV": -3.94, "lower_mark_eV": -6.0, "upper_mark_eV": -2.6}}, "shares_within_0.3_eV_of_the_valence_band_top_percent": {"Tc 4d": 62, "F 2p": 35, "the rest": 2}, "shares_within_0.3_eV_of_the_conduction_band_bottom_percent": {"Tc 4d": 68, "F 2p": 16, "Hg 5d": 1, "Ba 5d": 1, "the rest": 13}, "shares_of_the_highest_filled_state_percent": {"Tc 4d": 61, "F 2p": 37, "Ba 5d": 1, "the rest": 2}, "shares_of_the_lowest_empty_state_percent": {"Tc 4d": 79, "F 2p": 15, "the rest": 5}}, "structure": {"cell": {"a": 4.567, "b": 7.383, "c": 7.4, "alpha": 76.93, "beta": 72.41, "gamma": 80.44}, "sites": [["Ba", "1a", 0, 0, 0], ["Hg", "2i", 0.4922, 0.3939, 0.66], ["Tc", "1b", 0, 0, 0.5], ["F", "2i", 0.045, 0.1956, 0.6291], ["F", "2i", 0.1074, 0.8109, 0.7054], ["F", "2i", 0.4154, -0.0099, 0.3322], ["F", "2i", 0.543, 0.77, 0.0643]], "relaxed_in": "r²SCAN", "starting_structure": "a calculated one from the Alexandria database"}, "ground_state": {"method": "r²SCAN", "program": "our DFT code", "energy_above_hull_meV_per_atom": 87, "magnetic_order": "antiferromagnetic"}, "notes_on_the_results": {"notes": ["The highest energy at which Ba 5p holds most of the states is −11.02 eV, and the next band begins 3.40 eV above that.", "The remaining notes are on the crystal's structure and ground state.", "The crystal's relaxation moved far from the starting structure.", "Without a U, the gap in r²SCAN of a compound with moments on an open d shell can be several times too narrow."]}, "run_times": {"this_property": ["Our DFT code, r²SCAN single point with density of states, 2 runs (24 atoms, 48 k-points, 448-point k-mesh for the density of states, spin-polarised): 2.8 to 2.9 min each on 16 vCPUs (Intel Xeon).", "Of these, the runs added for the analysis of the shells (methods run: r²SCAN) used 44 vCPU-minutes.", "Of these, the runs added for the analysis of the band edges (methods run: r²SCAN) used 46 vCPU-minutes.", "A calculation may also rest on runs that weren't added for it."]}}